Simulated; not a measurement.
{"formula": "SrMg30NiO32", "space_group": "P4/mmm", "property": "orbital make-up of the electronic states", "method": {"name": "r²SCAN+U (U = 2.4 eV on Ni), with Löwdin's projections of the states", "program": "our DFT code", "known_error": "In our tests on eleven compounds of Cr to Ni, VASP's U, which acts on other orbitals than our DFT code's, gave the d states 1 to 9 points more of the valence edge, in one made the lowest empty state another band's, and moved the d states' centre up by up to 0.4 eV and the anion's p down by up to 0.6 in the five where those were compared, while another choice of orbitals often changes a share by 10 to 60% of itself."}, "notes": ["Our DFT code projects the states on free atoms' orbitals, made orthogonal by Löwdin's method, and our own script averages over energy, so counts and shares are approximate.", "A shell's centre is the mean energy of the middle 80% of its filled states, over all its element's atoms, and its marks are the means around their 10% and 90% points. Its count includes its share of the bonds, so a formally empty shell has one too.", "What a shell has below the lowest energy that is counted, as in the 2s bands of N, O and F, is left out, so its count can be short.", "Energies are from the valence-band top, and states are counted down to −12 eV. A shell may have gaps between its marks, so its centre is a mean and needn't be a level. Weight in a distant band can pull a mark far out, and the centre too.", "The U lowers the filled states of the shell that it acts on and raises the empty ones, so these figures depend on its size.", "The shares of the highest filled and the lowest empty state are means over any states that are degenerate with them. Those within 0.3 eV can differ, since a flatter band nearby can outweigh that state.", "The rest of the states lies in shells that aren't named, such as most elements' outer s, or in no orbital, as between the atoms. Most metals' empty p shells aren't projected on, so their neighbours' counts and shares take in part of that weight.", "The empty d shell of Sr is projected on for the shares, and not for the counts.", "The d shell of Sr is wide enough to take in part of the neighbours' states, so its weight in the filled states can be too high.", "The remaining notes are on the crystal's structure and ground state.", "In our tests on oxides of divalent Mn or Ni, the gap in r²SCAN with a U was mostly too narrow, by up to 1.8 eV.", "r²SCAN+U can choose the wrong magnetic order, or give one to a crystal that really has none."], "structure": {"cell": {"a": 8.495, "c": 8.488}, "sites": [["Sr", "1a", 0, 0, 0], ["Mg", "1c", 0.5, 0.5, 0], ["Mg", "1d", 0.5, 0.5, 0.5], ["Mg", "2e", 0, 0.5, 0.5], ["Mg", "2f", 0, 0.5, 0], ["Mg", "4j", 0.255, 0.255, 0], ["Mg", "4k", 0.2498, 0.2498, 0.5], ["Mg", "8s", 0.2549, 0, 0.2554], ["Mg", "8t", 0.2505, 0.5, 0.2507], ["Ni", "1b", 0, 0, 0.5], ["O", "2g", 0, 0, 0.2694], ["O", "2h", 0.5, 0.5, 0.251], ["O", "4i", 0, 0.5, 0.2538], ["O", "4l", 0.2704, 0, 0], ["O", "4m", 0.2552, 0, 0.5], ["O", "4n", 0.2538, 0.5, 0], ["O", "4o", 0.2509, 0.5, 0.5], ["O", "8r", 0.2496, 0.2496, 0.25]], "relaxed_in": "r²SCAN+U (U = 2.4 eV on Ni)", "starting_structure": "a calculated one from the Materials Project"}, "values": {"filled_shells": {"Ni 3d": {"electrons_per_atom": 8.2, "centre_eV": -2.69, "lower_mark_eV": -5.2, "upper_mark_eV": -0.8}, "O 2p": {"electrons_per_atom": 5.5, "centre_eV": -2.73, "lower_mark_eV": -4.7, "upper_mark_eV": -1.4}}, "shares_within_0.3_eV_of_the_valence_band_top_percent": {"O 2p": 66, "Ni 3d": 27, "Sr 4d": 1, "the rest": 5}, "shares_within_0.3_eV_of_the_conduction_band_bottom_percent": {"Ni 3d": 86, "O 2p": 10, "the rest": 3}, "shares_of_the_highest_filled_state_percent": {"O 2p": 67, "Ni 3d": 27, "Sr 4d": 1, "the rest": 5}, "shares_of_the_lowest_empty_state_percent": {"Ni 3d": 86, "O 2p": 10, "the rest": 4}}, "ground_state": {"method": "r²SCAN+U", "program": "our DFT code", "energy_above_hull_meV_per_atom": 43, "magnetic_order": "antiferromagnetic"}, "notes_on_the_results": {"notes": ["The remaining notes are on the crystal's structure and ground state.", "The spins lie 8.5 Å or more apart and hardly couple, so they would be paramagnetic at all but the lowest temperatures."]}, "run_times": {"this_property": ["Our DFT code, r²SCAN+U single point with density of states, 2 runs (128 atoms, 3×3×3 k-mesh, 7×7×7 k-mesh for the density of states, spin-polarised): 15 to 19 min each on 16 vCPUs (Intel Xeon).", "Of these, the runs added for the analysis of the shells (methods run: r²SCAN+U) used 5.1 vCPU-hours.", "Of these, the runs added for the analysis of the band edges (methods run: r²SCAN+U) used 4.0 vCPU-hours.", "A calculation may also rest on runs that weren't added for it."]}}